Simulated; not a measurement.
{"formula": "Cr2GeC", "space_group": "P6_3/mmc", "property": "electron–phonon coupling and superconductivity", "method": {"name": "An attempt at harmonic phonons and their coupling to the electrons by linear response in r²SCAN, without spin–orbit coupling, and then at the isotropic Eliashberg equations, with an assumed μ* of 0.13, the conventional value (arXiv:cond-mat/9604124), which we take at the phonons' root mean square energy", "program": "dft", "known_error": "In our tests on 39 superconductors it gave 0.3 to 5.5 times the measured transition temperature, and typically 1.3 times, on 20 its λ was typically 1.5 times the value inferred from experiment, and a few metals that hardly superconduct, or don't, got transitions of up to 12 K."}, "notes": ["Spin fluctuations are left out, and if they are strong here they would lower the transition, or remove it.", "In our test, V and two compounds of Ni got three to five times their measured transitions, and other crystals that are rich in V, Cr or Ni may too.", "The remaining notes are on the crystal's structure and ground state.", "r²SCAN can give a metal moments that are too large, or that the real one lacks, and can choose the wrong order."], "caution": "Some of these results are doubtful; see the notes after them.", "values": {"electron_phonon_coupling_lambda": null, "superconducting_temperature_K": null}, "structure": {"cell": {"a": 3.024, "c": 12.039}, "sites": [["Cr", "4f", "1/3", "2/3", 0.585], ["Ge", "2c", "1/3", "2/3", 0.25], ["C", "2a", 0, 0, 0]], "relaxed_in": "r²SCAN", "starting_structure": "a calculated one from the Materials Project"}, "ground_state": {"method": "r²SCAN", "program": "dft", "energy_above_hull_meV_per_atom": 0, "magnetic_order": "antiferromagnetic"}, "notes_on_the_results": {"notes": ["No value is given. The ground state has moments, which a run in PBEsol didn't keep, and this calculation is of the crystal without them.", "The run's numbers follow all the same. They may be far off.", "The DFT code relaxed the crystal again in r²SCAN, where its volume is 7.9% smaller and its cell's proportions change by 3%. Linear response gave its harmonic phonons and their coupling to the electrons, on a mesh that stands for a supercell 12 Å wide. The electrons' smearing of 0.4 eV, with which the phonons were calculated, can hide a weak charge-density wave. For the sums over the Fermi surface, the phonons and their coupling were interpolated onto a much denser mesh.", "Coupling: λ = 0.64, with 0.82 states per eV per atom at r²SCAN's Fermi level. The phonons that couple have a logarithmic mean of 23.5 meV and a root mean square of 32.0 meV, so λ⟨ω²⟩ = 659 meV². That product goes inversely as the mass of the atoms that move, so it weighs light atoms most, and compares the strength of scattering only between crystals of like masses. The highest phonon is 89.0 meV.", "Phonons under 22.8 meV give half of λ. By wavevector, the 44% of the zone that couples most strongly gives half. The three lowest of the 24 branches give 26%. By the atoms that move, Cr gives 0.35, Ge gives 0.23 and C gives 0.06.", "Transition: the isotropic Eliashberg equations give 5.0 K with an assumed repulsion of μ* = 0.13 at the phonons' root mean square energy, 7.1 K with 0.10 and 3.4 K with 0.16. McMillan's formula gives 5.6 K, and Allen and Dynes's 5.8 K.", "The anisotropic equations, which let the gap vary over the Fermi surface as it can in a clean crystal, and follow the density of states away from the Fermi level, give 5.5 K. At a quarter of that temperature, the middle 90% of the states at the Fermi level have gaps of 0.59 to 1.02 meV, a spread of 54% of their mean.", "The coupling makes the electrons 1 + λ = 1.64 times as heavy, and with that their heat capacity over the temperature is γ = 12.70 mJ/(mol K²) per formula unit. The bands alone give a plasma energy of E = 4.3 eV and a Fermi speed of v = 0.30 × 10⁶ m/s, in the mean over directions. Without defects, the London penetration depth is then ħc√(1 + λ)/E = 59 nm. Mitrović's fit gives a superconducting gap of Δ = 0.773 meV for the isotropic transition, and so a coherence length of ħv/(πΔ(1 + λ)) = 50.2 nm.", "With an eighth of the points on the mesh for the Fermi surface, λ comes out 1% higher, and the transition 0.3 K higher. The full mesh's density of states is within 3% of the converged one. The phonons' own mesh wasn't refined. At q = (0, 0, 0.5) and q = (0.5, 0, 0.5) in the reciprocal axes of the cell that is given, where a distortion would double the primitive cell, the phonons are merely interpolated, so an instability there could be missed."]}, "run_times": {"this_property": ["r²SCAN single point, 2 runs (8 atoms): 4 s (128 k-points) and 6 s (1,445 k-points) on 4 vCPUs (AMD EPYC).", "r²SCAN relaxation (8 atoms, 432 k-points, 6 steps): 8 s on 4 vCPUs (AMD EPYC).", "r²SCAN DFPT electron–phonon coupling with its ground state, Boltzmann resistivity and Eliashberg equations (8 atoms, 432 k-points, 16-point q-mesh, 8,192-point fine k- and q-mesh): 13 min on 60 vCPUs (AMD EPYC).", "Together these used 14 vCPU-hours."]}}